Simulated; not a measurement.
{"formula": "Y2Mg3Cu4", "space_group": "C2/m", "property": "relaxed structure and formation energy", "method": {"name": "r²SCAN", "program": "dft", "known_error": "On alloys and other crystals with few anions or none in our tests, it missed measured formation enthalpies by 0.05 eV per atom and volumes by 1.5% on average. Its competing phases and elements may have used any of our builds. Put on one zero, their energies agreed within 0.13 meV per atom in nine of ten, but about one magnetic run in fifty ended in another state."}, "notes": ["A learned potential took the relaxation's first steps, and DFT finished it. No distortion of lower symmetry was looked for, except any that an order of spins or orbitals brings, so the crystal may be unstable against one.", "The hull is built from a list of measured and predicted phases of these elements, in the same method. Most of those were relaxed by a learned potential and then loosely by DFT, which in a few left the potential's cell as it was.", "In our tests the cohesive energies of 22 transition metals missed by 0.4 eV per atom on average, and a compound carries its elements' errors in proportion.", "The states at the Fermi level are averaged over about 0.1 eV.", "A label such as Mg1 counts that element's sites, in the structure's order.", "The formation energy is relative to hcp Y (ferromagnetic in r²SCAN, unlike the real metal; the moments lower that metal by about 40 meV per Y atom), hcp Mg and fcc Cu.", "Our list of phases has no other structure of this formula, so none was compared."], "values": {"formation_energy_eV_per_atom": -0.141, "energy_above_hull_meV_per_atom": 57, "cohesive_energy_eV_per_atom": 3.36, "band_gap_eV": 0.0, "states_at_fermi_level_per_eV_per_atom": 0.49, "unenhanced_sommerfeld_coefficient_mJ_per_K2_per_mol_of_atoms": 1.15, "density_g_per_cm3": 4.87, "volume_Å3_per_atom": 19.12, "magnetic_order": "none", "dimensions_of_bonding": 3, "is_polar": false, "nearest_neighbours_Å": {"Cu–Cu": 2.33, "Mg–Cu": 2.65, "Y–Cu": 2.82}, "neighbours": {"Y": "6 Cu (1 at 2.82, 2 at 2.88 and 3 at 2.91 Å), 7 Mg (2 at 3.28, 1 at 3.55 and 4 at 3.56 Å) and 2 Y at 3.61 Å", "Mg1": "4 Cu at 2.65 Å, 4 Mg (2 at 3.07 and 2 at 3.16 Å) and 4 Y at 3.28 Å [distorted icosahedron]", "Mg2": "7 Cu at 2.71 to 2.98 Å, 3 Mg (1 at 3.07, 1 at 3.16 and 1 at 3.18 Å) and 5 Y (1 at 3.55 and 4 at 3.56 Å)", "Cu1": "2 Cu at 2.61 Å, 3 Mg (1 at 2.71 and 2 at 2.88 Å) and 4 Y (1 at 2.82 and 3 at 2.91 Å)", "Cu2": "2 Cu at 2.33 and 3.02 Å, 6 Mg (2 at 2.65, 2 at 2.90 and 2 at 2.98 Å) and 2 Y at 2.88 Å"}, "lowest_mixture_of_other_formulas": [{"formula": "YMgCu4", "space_group": "F-43m", "share_of_atoms": 0.444, "formation_energy_eV_per_atom": -0.224, "structure_is_from": "the Materials Project"}, {"formula": "Y5Mg13Cu5", "space_group": "Cmcm", "share_of_atoms": 0.406, "formation_energy_eV_per_atom": -0.157, "structure_is_from": "the Materials Project"}, {"formula": "Y2MgCu2", "space_group": "P4/mbm", "share_of_atoms": 0.15, "formation_energy_eV_per_atom": -0.232, "structure_is_from": "the Materials Project"}], "energy_above_that_mixture_meV_per_atom": 57}, "structure": {"cell": {"a": 14.992, "b": 4.362, "c": 5.352, "beta": 100.47}, "sites": [["Y", "4i", 0.334, 0, 0.9062], ["Mg", "2a", 0, 0, 0], ["Mg", "4i", 0.1079, 0, 0.5642], ["Cu", "4i", 0.2644, 0, 0.3802], ["Cu", "4i", 0.4979, 0, 0.281]], "relaxed_in": "r²SCAN", "before_relaxation": {"source": "a calculated one from the Alexandria database", "space_group": "C2/m", "cell": {"a": 15.382, "b": 4.257, "c": 5.463, "beta": 100.52}, "sites": [["Y", "4i", 0.3341, 0, 0.9081], ["Mg", "2a", 0, 0, 0], ["Mg", "4i", 0.1076, 0, 0.5625], ["Cu", "4i", 0.2652, 0, 0.3783], ["Cu", "4i", 0.4987, 0, 0.282]]}}, "notes_on_the_results": {"notes": ["No lower state came from starting with parallel or opposed spins."]}, "run_times": {"relaxation_and_ground_state": ["The learned potential PET-MAD, first guess at the structure, which DFT may not use (9 atoms): 14 s on 4 vCPUs (AMD EPYC).", "r²SCAN single point, 4 runs (9 atoms): from 13 s (200 k-points, light settings) to 16 s (64 k-points, spin-polarised) on 4 vCPUs (AMD EPYC), summing to 57 s.", "r²SCAN single point, 9 runs: from 9 s (9 atoms, 200 k-points, spin-polarised, light settings) to 28 s (18 atoms, 128 k-points, spin-polarised, light settings) on 16 vCPUs (AMD EPYC), summing to 2.1 min.", "r²SCAN relaxation, 2 runs (9 atoms): 12 s (240 k-points, 5 steps) and 21 s (588 k-points, 6 steps) on 16 vCPUs (AMD EPYC).", "r²SCAN single point with band energies (9 atoms, 280 k-points, bands at 378 k-points): 17 s on 16 vCPUs (AMD EPYC).", "Together these used 52 vCPU-minutes."]}}